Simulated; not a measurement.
{"formula": "CdZn4Te4S", "space_group": "Imm2", "property": "Seebeck coefficient against doping and temperature", "of": {"carriers": "holes"}, "method": {"name": "Boltzmann equation at a constant relaxation time, on r²SCAN's bands with spin–orbit coupling and without rVV10", "program": "The DFT code and BoltzTraP2 26.3.1", "known_error": "In our only tests with gaps over 1 eV in r²SCAN, on three oxides and TiCoSb, whose gaps reach 2.2 eV, it fell short of all 14 measured coefficients, typically by a third. Our checks add no k-points between the lines that a note describes, so a value can occasionally be off by several times what they show, above all where many bands cross near an edge, as in a supercell."}, "notes": ["Each mass is that of one parabolic band with as many holes and the same conductivity or Seebeck coefficient.", "The values without an axis are for grains of all orientations side by side.", "While one sign of carrier conducts, the coefficient depends on how the relaxation time changes with energy, and not on its length. The second set of values has scattering in proportion to the density of states, which in doped crystals missed measurements by more, nearly always falling short, and sometimes had the wrong sign.", "The highest power factor is sought among the dopings of 10¹⁷ to 10²¹ per cm³ that give the coefficient the carriers' own sign, and leave the Fermi level within 0.5 eV of the gap.", "Doping only moves the Fermi level in the static crystal's bands, which is crude at 10²¹ per cm³. Phonon drag and polarons are left out, and whether the crystal can be so doped or so heated isn't calculated.", "The remaining notes are on the crystal's structure and ground state.", "The gap in r²SCAN+rVV10 is typically 20 to 30% too narrow, by our tests.", "With spin–orbit coupling a gap in r²SCAN+rVV10 is usually too narrow, so it needn't be nearer the real one than the gap without."], "structure": {"cell": {"a": 4.276, "b": 21.19, "c": 6.039}, "sites": [["Cd", "2a", 0, 0, 0], ["Zn", "4d", 0, 0.2031, 0.0543], ["Zn", "4d", 0, 0.4078, 0.0528], ["Te", "4d", 0, 0.1009, 0.3018], ["Te", "4d", 0, 0.3045, 0.3023], ["S", "2b", 0, 0.5, 0.2638]], "relaxed_in": "r²SCAN+rVV10", "starting_structure": "a calculated one, made by putting other elements into a structure from the Materials Project or the Crystallography Open Database and relaxing it with the learned potential PET-OMat"}, "values": {"net_doping_per_cm3": [1e+18, 1e+19, 1e+20, 1e+21], "seebeck_coefficient_microvolt_per_K": {"300 K": [408, 225, 94, 27], "600 K": [530, 335, 163, 57], "900 K": [597, 400, 215, 86]}, "seebeck_coefficient_with_scattering_by_density_of_states_microvolt_per_K": {"300 K": [319, 140, 43, 4], "600 K": [439, 247, 94, 11], "900 K": [509, 314, 139, 24]}, "seebeck_coefficient_by_axis_microvolt_per_K": {"a": {"300 K": [407, 223, 86, 18], "600 K": [518, 323, 146, 46], "900 K": [578, 381, 195, 77]}, "b": {"300 K": [402, 220, 124, 36], "600 K": [575, 383, 224, 71], "900 K": [661, 465, 278, 106]}, "c": {"300 K": [413, 232, 107, 33], "600 K": [547, 353, 182, 63], "900 K": [618, 421, 235, 88]}}, "conductivity_over_relaxation_time_1e18_per_ohm_m_s": {"300 K": [0.07, 0.65, 4.9, 30], "600 K": [0.052, 0.51, 4.5, 29], "900 K": [0.044, 0.43, 4.0, 29]}, "conductivity_over_relaxation_time_by_axis_1e18_per_ohm_m_s": {"a": {"300 K": [0.15, 1.4, 10, 40], "600 K": [0.1, 1.0, 8.5, 40], "900 K": [0.081, 0.8, 7.1, 40]}, "b": {"300 K": [0.013, 0.12, 0.84, 16], "600 K": [0.011, 0.11, 1.1, 16], "900 K": [0.012, 0.12, 1.2, 15]}, "c": {"300 K": [0.05, 0.47, 3.9, 34], "600 K": [0.041, 0.41, 3.8, 33], "900 K": [0.038, 0.38, 3.7, 32]}}, "undoped_seebeck_coefficient_microvolt_per_K": {"900 K": -475}, "undoped_seebeck_coefficient_with_scattering_by_density_of_states_microvolt_per_K": {"900 K": -770}, "undoped_seebeck_coefficient_by_axis_microvolt_per_K": {"a": {"900 K": -231}, "b": {"900 K": -744}, "c": {"900 K": -525}}, "undoped_conductivity_over_relaxation_time_1e18_per_ohm_m_s": {"900 K": 0.00068}, "undoped_conductivity_over_relaxation_time_by_axis_1e18_per_ohm_m_s": {"a": {"900 K": 0.00077}, "b": {"900 K": 0.00057}, "c": {"900 K": 0.00068}}, "undoped_carriers_of_each_sign_per_cm3": {"900 K": 3200000000000000.0}, "fermi_level_below_the_valence_band_top_eV": {"300 K": [-0.05, 0.01, 0.12, 0.39], "600 K": [-0.18, -0.06, 0.09, 0.38], "900 K": [-0.34, -0.16, 0.04, 0.36]}, "conductivity_mass_in_electron_masses": {"300 K": [0.41, 0.43, 0.57, 0.94], "600 K": [0.54, 0.55, 0.63, 0.96], "900 K": [0.64, 0.65, 0.7, 0.98]}, "seebeck_mass_in_electron_masses": {"300 K": [0.52, 0.55, 0.72, 0.91], "600 K": [0.66, 0.67, 0.74, 0.96], "900 K": [0.74, 0.75, 0.79, 1.0]}, "highest_power_factor_over_relaxation_time_1e10_W_per_m_K2_s": {"300 K": 4.4, "600 K": 12, "900 K": 22}, "doping_at_that_power_factor_per_cm3": {"300 K": 7e+19, "600 K": 2e+20, "900 K": 3e+20}, "seebeck_coefficient_at_that_power_factor_microvolt_per_K": {"300 K": 111, "600 K": 136, "900 K": 134}, "gap_of_these_bands_eV": 1.38}, "ground_state": {"method": "r²SCAN+rVV10", "program": "dft", "energy_above_hull_meV_per_atom": 28, "magnetic_order": "none"}, "notes_on_the_results": {"notes": ["The bands have a gap of 1.38 eV, against a gap of 1.57 eV without spin–orbit coupling.", "Within 0.3 eV of their top, the valence bands have maxima at Γ (one valley) and at Γ (one valley, 0.14 eV lower).", "The sums count the calculated bands' states within 1.2 eV of the band edges, with BoltzTraP2's limit on the Fermi function's argument (fd._FD_XMAX) set to 60. For the second set, our script finds the mean squared velocity at each energy in bins of 0.005 meV, on up to eight randomly shifted k-meshes.", "BoltzTraP2 interpolated the bands from 202 k-points that symmetry leaves distinct, and misses further points near the edges by about 2 meV. The crystal's lattice planes lie up to 10.6 Å apart, so each k-point near a band edge was put on a line of 16 across the zone, at right angles to those planes. As a check, the sums were repeated with lines of half as many, and with a Fourier series that is smoother from one line to the next, each time with other random shifts. That changes the given tables of Seebeck coefficients and conductivities by 2% or less, with a coefficient's size taken as at least 86 μV/K and at most 500.", "The undoped values hang on the gap, and the coefficient above all on the assumption that electrons and holes have the same relaxation time. At 900 K they hold only for a perfect crystal, since a real one's defects can outnumber so few carriers. At 300 and 600 K so few carriers cross the gap that they aren't given."]}, "run_times": {"this_property": ["r²SCAN single point (10 atoms, 36 k-points): 5 s on 4 vCPUs (AMD EPYC 9R45).", "r²SCAN single point (10 atoms, 200 k-points): 8 s on 16 vCPUs (Intel Xeon).", "r²SCAN single point with band energies, 2 runs (10 atoms, 36 k-points): 15 s (bands at 4 k-points) and 32 s (bands at 60 k-points) on 4 vCPUs (Intel Xeon).", "r²SCAN+SOC single point with band energies, 3 runs (10 atoms, 36 k-points): from 19 s (bands at 21 k-points) to 29 s (bands at 57 k-points) on 16 vCPUs (AMD EPYC), summing to 71 s.", "r²SCAN+SOC single point with band energies (10 atoms, 36 k-points, bands at 118 k-points): 4.6 min on 4 vCPUs (Intel Xeon).", "BoltzTraP2, band interpolation and Boltzmann transport, 3 runs (10 atoms, 14 bands): from 15 s to 17 s (both of those: 202 irreducible k-points) on 4 vCPUs (AMD EPYC), summing to 48 s.", "BoltzTraP2, band interpolation and search for valleys (10 atoms, 14 bands, 90 irreducible k-points): 3 s on 4 vCPUs (Intel Xeon).", "Together these used 46 vCPU-minutes."]}}